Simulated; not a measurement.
{"material": "V on CdZnTe₂(110)", "family": "semiconductors under one contact", "design": {"semiconductor": "CdZnTe2", "face": "(110)", "contact": "V"}, "name": "V on CdZnTe₂(110)", "semiconductor": "CdZnTe2", "semiconductor_face": "(110)", "contact": "V", "contact_structure": "bcc", "contact_space_group": "Im-3m", "spin": "none, so any magnetic order is left out", "terminating_element": null, "segregated_element": null, "method": "Periodic cells of alternating semiconductor and contact, each with two interfaces and its own orientation of the contact, which takes the strain. The learned potential PET-MAD chose each cell's endings and arrangement. Our DFT code then relaxed all but the semiconductor's middle in r²SCAN (PAW, 480 eV). A barrier joins r²SCAN's Fermi level to the bulk's HSE06 band edges through the electrostatic potential in that middle, with spin–orbit coupling in the valence edge. It and the interface energy are means of the cell's two interfaces. The interface energy is against the bulk semiconductor and the strained contact, whose strain energy is the learned potential's, at the chemical potentials given, which are in the middle of any range that is left free, and against the pure element for any added atoms. That with no reservoir has each cell at the potentials that favour it least, of those that the two crystals allow with the difference between the two mixed elements held as given. A relaxation has settled once its forces are under 0.12 eV/Å and the next step promises under 0.03 eV, or once they are under 0.35 eV/Å and two steps have gained under 0.03 eV.", "check_against_measurements": {"summary": "The calculated electron barriers were compared with 84 published values, for cleanly laid metals and a few silicides on 16 semiconductors, and their difference between two semiconductors under one contact was 0.42 eV off (root mean square), or 0.38 eV without two partly finished cases. Diamond, SiC, GaN and ZnO were then set aside, as their barriers had been 0.6 to 1.2 eV off in separate checks of changing the contact, and on the other eleven it was 0.30 eV off, against 0.58 eV for predicting none, with barriers that were 0.16 eV too low on average, and nearly 0.4 eV on ZnS, ZnTe and CdTe. The difference between two contacts on one III–V crystal was worse than predicting none, and so was that between two nitrides or other such compounds on Si or Ge. On Ge, counting a later comparison, six of the seven contacts that were calculated under 0.35 eV measure 0.49 to 0.60. The ordered alloys, InAs, GaSb, AlSb, AlP, BP, BAs, BeTe, CdSe, the polar faces of CdS, compound contacts on any of these but Si and Ge, hole barriers, interface energies and the effect of changing the face are unchecked.", "properties": {"electron barrier": {"bar": "missed, with an error in a change of 0.42 eV, against a bar of 0.40 and 1.50 for predicting no change, once two partly finished cases are counted", "least_change_taken_as_resolved": "0.45 eV"}}, "failed": {"a barrier's change between two contacts on one III–V crystal": "an error in a change of 0.22 eV, against a bar of 0.40 and 0.17 for predicting no change", "a barrier's change between two nitrides or other such compounds on Si or Ge": "an error in a change of 0.36 eV, against a bar of 0.40 and 0.26 for predicting no change"}}, "notes": ["every interface is clean and at 0 K; the search lets the outer 3 to 4 Å of each crystal mix, which for a reactive metal can take up most or all of the contact, as that may be only 11 Å thick", "the search is short and can miss the lowest arrangement, and the barriers have no image lowering or band bending", "the k-mesh is shifted to leave out the zone's centre, so states at a band's very edge aren't sampled; a negative barrier means that the Fermi level lies in the band, and its size is rough", "VASP supplied the band edges' small steps from the k-mesh to the true extrema, and the spin–orbit shift", "the two mixed elements' chemical potentials differ as the energies of formation of CdTe and ZnTe do, or as nearly as the contact allows", "CdZnTe₂ is an ordered crystal, which stands for the alloy with equal parts", "a parent compound's calculated gap is 0.2 to 0.4 eV too narrow, so this crystal's is probably narrower than the real alloy's"], "caution": "Some of these results are doubtful; see the notes after them.", "electron_barrier_eV": 0.27, "hole_barrier_eV": 1.2, "hse06_band_gap_eV": 1.48, "interface_energy_J_per_m2": 0.71, "interface_energy_with_no_reservoir_J_per_m2": 1.1, "values_are": "means over the cells", "cells_without_a_result": 0, "barrier_standard_error_eV": 0.13, "barrier_standard_error_is": "from these cells' scatter", "chemical_potentials_against_the_elements_eV": {"Cd": -0.56, "Zn": -0.56, "Te": -0.56, "V": 0.0}, "cells": [{"contact_face": "(110)", "contact_strains_percent": [0.8, -0.1], "area_angstrom2": 57.0, "formula": "Cd10Te26V61Zn12", "electron_barrier_eV": 0.14, "hole_barrier_eV": 1.34, "interface_energy_J_per_m2": 0.72, "k_mesh": [4, 4, 1], "largest_force_eV_per_angstrom": 0.114, "relaxation_settled": true, "thickest_mixed_layer_angstrom": 0.2, "contact_atoms": 61, "contact_atoms_over_3.6_angstrom_from_the_semiconductors": 37, "structure_from_the_learned_potential": {"lattice_angstrom": [[4.468, 6.376, 0.0], [-4.468, 6.376, 0.0], [1.393, 1.772, 40.35]], "species": ["V", "V", "V", "V", "V", "V", "V", "V", "V", "Te", "V", "V", "V", "V", "V", "V", "V", "V", "Te", "Te", "Zn", "Zn", "Te", "Te", "Te", "Cd", "Cd", "Zn", "Te", "Zn", "Te", "Te", "Cd", "Te", "Cd", "Zn", "Te", "Zn", "Te", "Te", "Cd", "Te", "Cd", "Zn", "Te", "Zn", "Te", "Te", "Cd", "Te", "Cd", "Zn", "Te", "Zn", "Te", "Te", "Cd", "Te", "Cd", "Zn", "Te", "Te", "Zn", "Te", "V", "V", "V", "V", "Te", "V", "V", "V", "V", "V", "V", "V", "V", "V", "V", "V", "V", "V", "V", "V", "V", "V", "V", "V", "V", "V", "V", "V", "V", "V", "V", "V", "V", "V", "V", "V", "V", "V", "V", "V", "V", "V", "V", "V", "V"], "cartesian_positions_angstrom": [[-0.742, 10.202, -17.178], [0.296, 7.238, -17.161], [1.79, 9.426, -17.039], [1.262, 4.463, -17.03], [-1.214, 5.178, -17.033], [-3.678, 5.912, -17.019], [-0.204, 2.338, -17.0], [2.774, 6.589, -17.002], [-2.227, 8.004, -16.974], [-0.229, 8.723, -15.007], [3.32, 5.102, -15.0], [0.751, 5.89, -14.989], [-3.102, 4.507, -14.952], [2.374, 8.033, -14.895], [-0.691, 3.839, -14.877], [1.615, 3.08, -14.857], [0.243, 0.897, -14.793], [-1.815, 6.572, -14.8], [2.341, 6.261, -12.848], [-2.16, 3.222, -12.693], [-0.477, 5.5, -12.687], [0.551, 11.869, -12.69], [-2.707, 7.993, -12.521], [-0.01, 5.017, -10.033], [-0.002, 11.28, -10.033], [2.187, 3.239, -10.069], [-2.202, 3.324, -9.693], [-4.441, 6.356, -7.798], [-2.256, 7.868, -7.869], [-0.034, 6.414, -7.769], [2.247, 7.772, -7.767], [0.0, 11.288, -5.585], [2.234, 3.188, -5.585], [0.0, 4.912, -5.585], [2.234, 9.564, -5.585], [-4.468, 6.376, -3.351], [-2.234, 7.841, -3.351], [0.0, 6.376, -3.351], [2.234, 7.841, -3.351], [0.0, 11.288, -1.117], [2.234, 3.188, -1.117], [0.0, 4.912, -1.117], [2.234, 9.564, -1.117], [-4.468, 6.376, 1.117], [-2.234, 7.841, 1.117], [0.0, 6.376, 1.117], [2.234, 7.841, 1.117], [0.0, 11.288, 3.351], [2.234, 3.188, 3.351], [0.0, 4.912, 3.351], [2.234, 9.564, 3.351], [-4.468, 6.376, 5.585], [-2.234, 7.841, 5.585], [0.0, 6.376, 5.585], [2.234, 7.841, 5.585], [0.04, 11.324, 7.749], [2.264, 3.207, 7.81], [-0.012, 4.942, 7.867], [2.253, 9.632, 7.647], [-0.402, 5.974, 10.353], [1.141, 9.049, 10.348], [-2.549, 7.976, 10.425], [0.779, 11.773, 10.484], [2.541, 6.04, 10.529], [-0.348, 8.27, 12.492], [-1.816, 6.169, 12.566], [0.168, 0.589, 12.572], [2.079, 7.678, 12.564], [-0.744, 3.421, 12.676], [0.81, 5.579, 12.666], [1.098, 10.466, 12.686], [3.238, 4.786, 12.708], [1.824, 2.745, 12.809], [-2.288, 7.632, 14.714], [0.187, 6.949, 14.72], [-3.782, 5.539, 14.742], [2.679, 6.234, 14.755], [1.679, 9.059, 14.749], [-0.782, 9.763, 14.795], [1.185, 4.12, 14.816], [-1.338, 4.888, 14.857], [-0.278, 1.899, 14.859], [0.692, 5.518, 16.89], [-0.804, 3.397, 16.919], [1.687, 2.699, 16.908], [2.169, 7.657, 16.885], [0.188, 0.545, 16.922], [-1.802, 6.258, 16.907], [3.172, 4.824, 16.922], [1.179, 10.467, 16.898], [-0.307, 8.349, 16.894], [1.181, 4.107, 19.058], [-0.305, 1.986, 19.045], [-2.282, 7.653, 19.04], [2.657, 6.234, 19.043], [-3.786, 5.524, 19.039], [-1.299, 4.814, 19.031], [-0.805, 9.775, 19.03], [1.676, 9.068, 19.044], [0.185, 6.943, 19.031], [1.676, 2.694, 21.195], [0.186, 0.6, 21.147], [-1.781, 6.229, 21.17], [3.154, 4.798, 21.192], [1.178, 10.484, 21.162], [-0.792, 3.419, 21.189], [-0.326, 8.37, 21.188], [2.168, 7.63, 21.153], [0.687, 5.528, 21.173]]}, "structure_relaxed_in_r2scan": {"lattice_angstrom": [[4.468, 6.376, 0.0], [-4.468, 6.376, 0.0], [1.387, 1.755, 40.21]], "species": ["V", "V", "V", "V", "V", "V", "V", "V", "V", "Te", "V", "V", "V", "V", "V", "V", "V", "V", "Te", "Te", "Zn", "Zn", "Te", "Te", "Te", "Cd", "Cd", "Zn", "Te", "Zn", "Te", "Te", "Cd", "Te", "Cd", "Zn", "Te", "Zn", "Te", "Te", "Cd", "Te", "Cd", "Zn", "Te", "Zn", "Te", "Te", "Cd", "Te", "Cd", "Zn", "Te", "Zn", "Te", "Te", "Cd", "Te", "Cd", "Zn", "Te", "Te", "Zn", "Te", "V", "V", "V", "V", "Te", "V", "V", "V", "V", "V", "V", "V", "V", "V", "V", "V", "V", "V", "V", "V", "V", "V", "V", "V", "V", "V", "V", "V", "V", "V", "V", "V", "V", "V", "V", "V", "V", "V", "V", "V", "V", "V", "V", "V", "V"], "cartesian_positions_angstrom": [[-0.724, 10.211, -17.162], [0.288, 7.249, -17.141], [1.818, 9.424, -17.028], [1.258, 4.494, -17.014], [-1.204, 5.176, -17.028], [-3.666, 5.927, -17.026], [-0.189, 2.338, -16.987], [2.786, 6.588, -17.013], [-2.241, 8.021, -16.956], [-0.246, 8.729, -14.976], [3.359, 5.126, -15.044], [0.715, 5.843, -15.001], [-3.07, 4.51, -14.967], [2.372, 8.004, -14.935], [-0.668, 3.829, -14.886], [1.604, 3.123, -14.835], [0.213, 0.92, -14.784], [-1.84, 6.559, -14.816], [2.322, 6.209, -12.881], [-2.124, 3.191, -12.7], [-0.536, 5.526, -12.704], [0.526, 11.828, -12.732], [-2.728, 7.937, -12.483], [-0.014, 5.042, -10.024], [-0.005, 11.266, -10.029], [2.172, 3.245, -10.104], [-2.194, 3.337, -9.711], [-4.434, 6.343, -7.825], [-2.258, 7.878, -7.861], [-0.034, 6.42, -7.781], [2.256, 7.78, -7.763], [0.0, 11.288, -5.585], [2.234, 3.188, -5.585], [0.0, 4.912, -5.585], [2.234, 9.564, -5.585], [-4.468, 6.376, -3.351], [-2.234, 7.841, -3.351], [0.0, 6.376, -3.351], [2.234, 7.841, -3.351], [0.0, 11.288, -1.117], [2.234, 3.188, -1.117], [0.0, 4.912, -1.117], [2.234, 9.564, -1.117], [-4.468, 6.376, 1.117], [-2.234, 7.841, 1.117], [0.0, 6.376, 1.117], [2.234, 7.841, 1.117], [0.0, 11.288, 3.351], [2.234, 3.188, 3.351], [0.0, 4.912, 3.351], [2.234, 9.564, 3.351], [-4.468, 6.376, 5.585], [-2.234, 7.841, 5.585], [0.0, 6.376, 5.585], [2.234, 7.841, 5.585], [0.058, 11.33, 7.729], [2.268, 3.24, 7.84], [-0.004, 5.008, 7.922], [2.288, 9.658, 7.668], [-0.326, 6.212, 10.41], [1.112, 9.006, 10.34], [-2.554, 7.977, 10.447], [0.856, 11.727, 10.504], [2.624, 6.048, 10.588], [-0.37, 8.226, 12.513], [-1.842, 6.148, 12.604], [0.188, 0.502, 12.584], [2.047, 7.678, 12.603], [-0.737, 3.433, 12.659], [0.817, 5.606, 12.714], [1.068, 10.442, 12.741], [3.224, 4.744, 12.75], [1.823, 2.693, 12.88], [-2.293, 7.596, 14.745], [0.183, 6.948, 14.745], [-3.798, 5.533, 14.772], [2.671, 6.206, 14.784], [1.67, 9.043, 14.761], [-0.802, 9.748, 14.8], [1.181, 4.112, 14.851], [-1.356, 4.86, 14.887], [-0.296, 1.897, 14.868], [0.689, 5.507, 16.868], [-0.813, 3.383, 16.925], [1.684, 2.698, 16.895], [2.164, 7.653, 16.855], [0.173, 0.549, 16.904], [-1.801, 6.237, 16.888], [3.164, 4.814, 16.915], [1.157, 10.473, 16.87], [-0.314, 8.337, 16.874], [1.184, 4.101, 19.026], [-0.306, 1.987, 19.018], [-2.276, 7.64, 18.969], [2.648, 6.234, 19.006], [-3.794, 5.506, 18.978], [-1.299, 4.811, 18.99], [-0.808, 9.771, 18.98], [1.665, 9.077, 18.996], [0.18, 6.941, 18.973], [1.676, 2.689, 21.118], [0.19, 0.592, 21.059], [-1.778, 6.225, 21.08], [3.141, 4.802, 21.132], [1.18, 10.48, 21.069], [-0.793, 3.41, 21.114], [-0.337, 8.361, 21.101], [2.162, 7.63, 21.059], [0.696, 5.516, 21.096]]}}, {"contact_face": "(110)", "contact_strains_percent": [0.8, -0.1], "area_angstrom2": 57.0, "formula": "Cd10Te26V64Zn10", "electron_barrier_eV": 0.15, "hole_barrier_eV": 1.33, "interface_energy_J_per_m2": 0.72, "rough_electron_barriers_at_the_semiconductors_upper_and_lower_faces_from_the_field_in_its_middle_eV": [0.0, 0.3], "depth_of_the_deepest_atom_whose_bonding_differs_from_the_bulks_angstrom": 5.0, "k_mesh": [4, 4, 1], "largest_force_eV_per_angstrom": 0.089, "relaxation_settled": true, "thickest_mixed_layer_angstrom": 0.0, "contact_atoms": 64, "contact_atoms_over_3.6_angstrom_from_the_semiconductors": 45, "structure_from_the_learned_potential": {"lattice_angstrom": [[4.468, 6.376, 0.0], [-4.468, 6.376, 0.0], [-0.294, 2.488, 41.073]], "species": ["V", "V", "V", "V", "V", "V", "V", "V", "V", "V", "V", "V", "V", "V", "V", "V", "V", "V", "Te", "Te", "Zn", "Te", "Te", "Te", "Te", "Cd", "Cd", "Zn", "Te", "Zn", "Te", "Te", "Cd", "Te", "Cd", "Zn", "Te", "Zn", "Te", "Te", "Cd", "Te", "Cd", "Zn", "Te", "Zn", "Te", "Te", "Cd", "Te", "Cd", "Zn", "Te", "Zn", "Te", "Te", "Cd", "Te", "Cd", "Zn", "Te", "Te", "Te", "Te", "V", "V", "V", "V", "V", "V", "V", "V", "V", "V", "V", "V", "V", "V", "V", "V", "V", "V", "V", "V", "V", "V", "V", "V", "V", "V", "V", "V", "V", "V", "V", "V", "V", "V", "V", "V", "V", "V", "V", "V", "V", "V", "V", "V", "V", "V"], "cartesian_positions_angstrom": [[0.244, 11.782, -17.355], [-2.717, 7.554, -17.262], [1.724, 5.415, -17.28], [3.215, 7.556, -17.267], [-1.257, 9.649, -17.268], [0.224, 7.548, -17.238], [-1.248, 5.413, -17.232], [1.745, 9.641, -17.213], [0.23, 3.282, -17.194], [3.311, 5.415, -15.28], [-2.838, 5.379, -15.288], [0.232, 1.145, -15.258], [0.248, 5.423, -15.182], [1.767, 7.508, -15.179], [0.175, 9.672, -15.176], [-1.268, 7.575, -15.091], [1.787, 3.341, -15.132], [-1.246, 3.256, -14.894], [1.941, 5.519, -13.119], [-1.397, 5.656, -13.113], [0.25, 12.221, -13.016], [1.296, 8.883, -12.932], [0.622, 2.276, -12.917], [0.028, 11.459, -10.207], [-0.038, 4.973, -9.932], [-2.269, 3.312, -9.957], [2.246, 3.523, -9.668], [-4.47, 6.403, -7.846], [-2.213, 7.834, -7.824], [0.001, 6.352, -7.76], [2.209, 7.841, -7.859], [0.0, 11.288, -5.585], [2.234, 3.188, -5.585], [0.0, 4.912, -5.585], [2.234, 9.564, -5.585], [-4.468, 6.376, -3.351], [-2.234, 7.841, -3.351], [0.0, 6.376, -3.351], [2.234, 7.841, -3.351], [0.0, 11.288, -1.117], [2.234, 3.188, -1.117], [0.0, 4.912, -1.117], [2.234, 9.564, -1.117], [-4.468, 6.376, 1.117], [-2.234, 7.841, 1.117], [0.0, 6.376, 1.117], [2.234, 7.841, 1.117], [0.0, 11.288, 3.351], [2.234, 3.188, 3.351], [0.0, 4.912, 3.351], [2.234, 9.564, 3.351], [-4.468, 6.376, 5.585], [-2.234, 7.841, 5.585], [0.0, 6.376, 5.585], [2.234, 7.841, 5.585], [0.002, 11.457, 7.809], [2.266, 3.489, 7.462], [0.025, 5.058, 7.995], [2.246, 9.942, 7.37], [-0.081, 5.26, 10.977], [-0.174, 2.283, 10.898], [-1.218, 8.206, 10.926], [2.66, 5.698, 11.024], [-2.913, 4.713, 11.037], [1.53, 8.288, 11.366], [-3.017, 7.956, 13.051], [0.01, 12.094, 13.108], [-1.557, 10.031, 13.12], [-1.535, 5.803, 13.142], [-0.104, 3.666, 13.206], [2.938, 7.825, 13.19], [1.319, 5.771, 13.275], [-0.005, 7.899, 13.287], [1.45, 9.925, 13.414], [-0.047, 1.512, 15.238], [-3.029, 5.778, 15.25], [-1.559, 7.91, 15.263], [1.443, 3.641, 15.264], [2.936, 5.747, 15.274], [-0.084, 5.763, 15.336], [-0.093, 10.027, 15.339], [-1.516, 3.64, 15.35], [1.45, 7.873, 15.386], [-1.541, 10.024, 17.422], [-3.032, 7.898, 17.408], [-0.048, 12.151, 17.413], [1.444, 5.765, 17.441], [-0.05, 3.643, 17.424], [2.94, 7.883, 17.448], [-0.064, 7.893, 17.458], [-1.552, 5.778, 17.44], [1.439, 10.021, 17.449], [1.437, 3.651, 19.549], [-0.045, 1.519, 19.546], [2.929, 5.768, 19.554], [-0.051, 5.769, 19.567], [-1.54, 3.649, 19.561], [1.435, 7.896, 19.569], [-1.543, 7.897, 19.563], [-3.03, 5.768, 19.553], [-0.048, 10.027, 19.562], [-0.048, 3.657, 21.68], [2.918, 7.895, 21.65], [1.428, 5.776, 21.692], [-1.54, 5.772, 21.698], [1.435, 10.028, 21.698], [-0.06, 7.897, 21.704], [-3.015, 7.893, 21.673], [-0.044, 12.142, 21.678], [-1.542, 10.031, 21.682]]}, "structure_relaxed_in_r2scan": {"lattice_angstrom": [[4.468, 6.376, 0.0], [-4.468, 6.376, 0.0], [-0.224, 2.471, 41.008]], "species": ["V", "V", "V", "V", "V", "V", "V", "V", "V", "V", "V", "V", "V", "V", "V", "V", "V", "V", "Te", "Te", "Zn", "Te", "Te", "Te", "Te", "Cd", "Cd", "Zn", "Te", "Zn", "Te", "Te", "Cd", "Te", "Cd", "Zn", "Te", "Zn", "Te", "Te", "Cd", "Te", "Cd", "Zn", "Te", "Zn", "Te", "Te", "Cd", "Te", "Cd", "Zn", "Te", "Zn", "Te", "Te", "Cd", "Te", "Cd", "Zn", "Te", "Te", "Te", "Te", "V", "V", "V", "V", "V", "V", "V", "V", "V", "V", "V", "V", "V", "V", "V", "V", "V", "V", "V", "V", "V", "V", "V", "V", "V", "V", "V", "V", "V", "V", "V", "V", "V", "V", "V", "V", "V", "V", "V", "V", "V", "V", "V", "V", "V", "V"], "cartesian_positions_angstrom": [[0.211, 11.803, -17.448], [-2.732, 7.571, -17.296], [1.689, 5.426, -17.33], [3.189, 7.575, -17.329], [-1.284, 9.662, -17.33], [0.212, 7.56, -17.217], [-1.258, 5.434, -17.275], [1.737, 9.673, -17.271], [0.21, 3.305, -17.228], [3.306, 5.414, -15.404], [-2.837, 5.42, -15.419], [0.207, 1.151, -15.326], [0.224, 5.43, -15.262], [1.787, 7.516, -15.212], [0.215, 9.743, -15.3], [-1.228, 7.639, -15.053], [1.766, 3.322, -15.2], [-1.255, 3.241, -15.015], [1.958, 5.42, -13.217], [-1.444, 5.519, -13.191], [0.257, 12.11, -13.154], [0.885, 8.727, -13.011], [0.641, 2.2, -12.968], [0.048, 11.459, -10.227], [0.038, 5.02, -9.959], [-2.218, 3.446, -9.784], [2.29, 3.49, -9.702], [-4.448, 6.371, -7.876], [-2.199, 7.83, -7.818], [0.025, 6.354, -7.769], [2.245, 7.837, -7.832], [0.0, 11.288, -5.585], [2.234, 3.188, -5.585], [0.0, 4.912, -5.585], [2.234, 9.564, -5.585], [-4.468, 6.376, -3.351], [-2.234, 7.841, -3.351], [0.0, 6.376, -3.351], [2.234, 7.841, -3.351], [0.0, 11.288, -1.117], [2.234, 3.188, -1.117], [0.0, 4.912, -1.117], [2.234, 9.564, -1.117], [-4.468, 6.376, 1.117], [-2.234, 7.841, 1.117], [0.0, 6.376, 1.117], [2.234, 7.841, 1.117], [0.0, 11.288, 3.351], [2.234, 3.188, 3.351], [0.0, 4.912, 3.351], [2.234, 9.564, 3.351], [-4.468, 6.376, 5.585], [-2.234, 7.841, 5.585], [0.0, 6.376, 5.585], [2.234, 7.841, 5.585], [-0.014, 11.474, 7.817], [2.223, 3.557, 7.391], [-0.002, 5.099, 7.972], [2.233, 9.986, 7.323], [-0.059, 5.116, 11.152], [-0.178, 2.228, 11.064], [-1.19, 8.088, 11.096], [2.622, 5.674, 11.121], [-2.91, 4.701, 11.126], [1.528, 8.3, 11.566], [-3.015, 7.901, 13.202], [0.015, 12.102, 13.217], [-1.579, 10.03, 13.248], [-1.526, 5.808, 13.248], [-0.064, 3.666, 13.384], [2.946, 7.838, 13.356], [1.34, 5.796, 13.422], [-0.005, 7.877, 13.462], [1.445, 9.938, 13.501], [-0.046, 1.51, 15.31], [-3.026, 5.792, 15.317], [-1.549, 7.901, 15.398], [1.462, 3.629, 15.324], [2.942, 5.75, 15.384], [-0.078, 5.777, 15.453], [-0.082, 10.042, 15.437], [-1.521, 3.652, 15.444], [1.457, 7.875, 15.532], [-1.533, 10.017, 17.453], [-3.032, 7.89, 17.404], [-0.035, 12.157, 17.411], [1.46, 5.77, 17.498], [-0.032, 3.64, 17.431], [2.954, 7.891, 17.469], [-0.046, 7.908, 17.545], [-1.554, 5.794, 17.484], [1.451, 10.033, 17.509], [1.449, 3.655, 19.513], [-0.044, 1.52, 19.466], [2.934, 5.774, 19.525], [-0.02, 5.778, 19.592], [-1.533, 3.655, 19.54], [1.458, 7.902, 19.598], [-1.522, 7.895, 19.57], [-3.02, 5.773, 19.527], [-0.023, 10.026, 19.588], [-0.029, 3.664, 21.6], [2.935, 7.896, 21.566], [1.456, 5.764, 21.649], [-1.509, 5.771, 21.672], [1.469, 10.041, 21.662], [-0.031, 7.896, 21.696], [-2.986, 7.908, 21.59], [-0.023, 12.138, 21.6], [-1.513, 10.034, 21.653]]}}, {"contact_face": "(100)", "contact_strains_percent": [6.9, -0.1], "area_angstrom2": 57.0, "formula": "Cd12Te30V53Zn13", "electron_barrier_eV": 0.53, "hole_barrier_eV": 0.94, "interface_energy_J_per_m2": 0.69, "rough_electron_barriers_at_the_semiconductors_upper_and_lower_faces_from_the_field_in_its_middle_eV": [0.34, 0.72], "k_mesh": [4, 4, 1], "largest_force_eV_per_angstrom": 0.089, "relaxation_settled": true, "thickest_mixed_layer_angstrom": 0.0, "contact_atoms": 53, "contact_atoms_over_3.6_angstrom_from_the_semiconductors": 30, "structure_from_the_learned_potential": {"lattice_angstrom": [[0.0, 6.376, 0.0], [-8.936, 0.0, 0.0], [4.368, 2.889, 44.323]], "species": ["V", "V", "V", "V", "V", "V", "V", "V", "V", "V", "V", "V", "V", "V", "V", "Te", "V", "V", "Zn", "Te", "Zn", "Te", "Te", "Te", "Te", "Cd", "Cd", "Zn", "Te", "Zn", "Te", "Te", "Cd", "Te", "Cd", "Zn", "Te", "Zn", "Te", "Te", "Cd", "Te", "Cd", "Zn", "Te", "Zn", "Te", "Te", "Cd", "Te", "Cd", "Zn", "Te", "Zn", "Te", "Te", "Cd", "Te", "Cd", "Zn", "Te", "Cd", "Te", "Cd", "Te", "Te", "Zn", "Te", "Te", "Te", "Te", "Zn", "V", "V", "V", "V", "V", "V", "V", "V", "V", "V", "V", "V", "V", "V", "V", "V", "V", "V", "V", "V", "V", "V", "V", "V", "V", "V", "V", "V", "V", "V", "V", "V", "V", "V", "V", "V"], "cartesian_positions_angstrom": [[-3.875, 0.53, -17.636], [-0.829, 3.83, -17.581], [-6.785, 0.546, -17.544], [-3.865, 3.763, -17.588], [-0.829, 0.592, -17.556], [-6.8, 3.771, -17.499], [-2.361, 2.119, -16.293], [-8.273, 2.14, -16.143], [-2.338, 5.442, -16.142], [-5.322, 5.291, -16.081], [-5.308, 2.155, -16.03], [-8.295, 5.466, -15.99], [-3.696, 0.498, -14.809], [-6.88, 0.552, -14.705], [-3.629, 3.623, -14.708], [-0.912, 3.769, -14.626], [-0.982, 0.979, -14.603], [-6.947, 3.677, -14.591], [-5.214, 2.08, -13.328], [-5.206, 5.242, -13.268], [-8.279, 5.575, -12.876], [-2.759, 1.713, -12.449], [-7.633, 1.986, -12.362], [-0.024, 5.009, -10.253], [-4.489, 4.993, -9.934], [-2.286, 3.313, -9.986], [-6.702, 3.327, -9.81], [-4.439, 0.008, -7.756], [-6.712, 1.429, -7.793], [-8.947, -0.002, -7.862], [-2.214, 1.484, -7.851], [-4.468, 4.912, -5.585], [-6.702, 3.188, -5.585], [-8.936, 4.912, -5.585], [-2.234, 3.188, -5.585], [-4.468, 0.0, -3.351], [-6.702, 1.464, -3.351], [-8.936, 0.0, -3.351], [-2.234, 1.464, -3.351], [-4.468, 4.912, -1.117], [-6.702, 3.188, -1.117], [-8.936, 4.912, -1.117], [-2.234, 3.188, -1.117], [-4.468, 0.0, 1.117], [-6.702, 1.464, 1.117], [-8.936, 0.0, 1.117], [-2.234, 1.464, 1.117], [-4.468, 4.912, 3.351], [-6.702, 3.188, 3.351], [-8.936, 4.912, 3.351], [-2.234, 3.188, 3.351], [-4.468, 0.0, 5.585], [-6.702, 1.464, 5.585], [-8.936, 0.0, 5.585], [-2.234, 1.464, 5.585], [-4.535, 4.873, 7.789], [-6.648, 3.006, 7.958], [-8.859, 4.876, 7.78], [-2.26, 3.289, 7.734], [-8.777, 0.432, 9.509], [-2.201, 1.51, 9.927], [-4.596, -0.066, 10.233], [-6.786, 1.702, 10.461], [-2.448, 2.977, 12.275], [-4.234, 4.978, 12.813], [-0.617, 1.654, 13.87], [-2.281, 6.142, 13.927], [-1.271, 5.015, 16.345], [-3.796, 1.845, 16.35], [-6.637, 5.045, 16.422], [-7.057, 1.857, 16.444], [-1.052, 1.877, 16.546], [-8.459, 0.164, 17.958], [-8.441, 3.545, 17.974], [-5.344, 3.412, 18.035], [-5.347, 0.302, 18.037], [-2.535, 0.205, 18.134], [-2.546, 3.49, 18.142], [-0.972, 1.851, 19.351], [-6.919, 5.046, 19.342], [-6.932, 1.86, 19.344], [-0.978, 5.042, 19.423], [-3.946, 1.853, 19.47], [-3.957, 5.042, 19.482], [-8.407, 0.258, 20.822], [-8.405, 3.454, 20.824], [-5.454, 0.28, 20.876], [-5.453, 3.438, 20.878], [-2.438, 0.268, 20.928], [-2.438, 3.438, 20.93], [-0.95, 5.046, 22.369], [-6.921, 5.05, 22.326], [-3.936, 5.049, 22.405], [-0.949, 1.854, 22.355], [-6.92, 1.862, 22.326], [-3.938, 1.862, 22.41], [-2.446, 3.457, 23.852], [-8.396, 3.455, 23.776], [-5.422, 3.463, 23.806], [-2.443, 0.265, 23.856], [-8.401, 0.265, 23.782], [-5.422, 0.282, 23.804], [-3.939, 1.865, 25.321], [-0.96, 1.845, 25.281], [-6.898, 1.863, 25.244], [-3.937, 5.077, 25.294], [-0.957, 5.052, 25.282], [-6.902, 5.072, 25.214]]}, "structure_relaxed_in_r2scan": {"lattice_angstrom": [[0.0, 6.376, 0.0], [-8.936, 0.0, 0.0], [4.38, 2.981, 44.157]], "species": ["V", "V", "V", "V", "V", "V", "V", "V", "V", "V", "V", "V", "V", "V", "V", "Te", "V", "V", "Zn", "Te", "Zn", "Te", "Te", "Te", "Te", "Cd", "Cd", "Zn", "Te", "Zn", "Te", "Te", "Cd", "Te", "Cd", "Zn", "Te", "Zn", "Te", "Te", "Cd", "Te", "Cd", "Zn", "Te", "Zn", "Te", "Te", "Cd", "Te", "Cd", "Zn", "Te", "Zn", "Te", "Te", "Cd", "Te", "Cd", "Zn", "Te", "Cd", "Te", "Cd", "Te", "Te", "Zn", "Te", "Te", "Te", "Te", "Zn", "V", "V", "V", "V", "V", "V", "V", "V", "V", "V", "V", "V", "V", "V", "V", "V", "V", "V", "V", "V", "V", "V", "V", "V", "V", "V", "V", "V", "V", "V", "V", "V", "V", "V", "V", "V"], "cartesian_positions_angstrom": [[-3.885, 0.53, -17.668], [-0.805, 3.809, -17.534], [-6.777, 0.54, -17.472], [-3.872, 3.764, -17.631], [-0.805, 0.551, -17.505], [-6.811, 3.748, -17.44], [-2.327, 2.097, -16.297], [-8.281, 2.131, -16.067], [-2.336, 5.473, -16.147], [-5.345, 5.332, -16.117], [-5.314, 2.144, -16.054], [-8.317, 5.463, -15.892], [-3.681, 0.537, -14.835], [-6.925, 0.602, -14.678], [-3.777, 3.742, -14.98], [-0.996, 3.75, -14.552], [-1.072, 0.94, -14.569], [-6.935, 3.672, -14.63], [-5.093, 2.118, -13.31], [-5.202, 5.258, -13.308], [-8.273, 5.623, -12.845], [-2.679, 1.334, -12.315], [-7.533, 2.05, -12.331], [-0.005, 5.019, -10.238], [-4.462, 4.987, -9.95], [-2.266, 3.29, -10.132], [-6.68, 3.356, -9.775], [-4.401, 0.011, -7.775], [-6.698, 1.418, -7.787], [-8.96, 0.02, -7.865], [-2.203, 1.524, -7.877], [-4.468, 4.912, -5.585], [-6.702, 3.188, -5.585], [-8.936, 4.912, -5.585], [-2.234, 3.188, -5.585], [-4.468, 0.0, -3.351], [-6.702, 1.464, -3.351], [-8.936, 0.0, -3.351], [-2.234, 1.464, -3.351], [-4.468, 4.912, -1.117], [-6.702, 3.188, -1.117], [-8.936, 4.912, -1.117], [-2.234, 3.188, -1.117], [-4.468, 0.0, 1.117], [-6.702, 1.464, 1.117], [-8.936, 0.0, 1.117], [-2.234, 1.464, 1.117], [-4.468, 4.912, 3.351], [-6.702, 3.188, 3.351], [-8.936, 4.912, 3.351], [-2.234, 3.188, 3.351], [-4.468, 0.0, 5.585], [-6.702, 1.464, 5.585], [-8.936, 0.0, 5.585], [-2.234, 1.464, 5.585], [-4.544, 4.872, 7.783], [-6.652, 2.999, 7.961], [-8.858, 4.883, 7.787], [-2.26, 3.296, 7.738], [-8.801, 0.439, 9.529], [-2.204, 1.535, 9.942], [-4.582, -0.067, 10.239], [-6.788, 1.697, 10.449], [-2.458, 2.981, 12.326], [-4.258, 4.978, 12.789], [-0.655, 1.64, 13.886], [-2.286, 6.077, 13.993], [-1.279, 5.025, 16.39], [-3.789, 1.844, 16.496], [-6.598, 5.036, 16.451], [-7.092, 1.848, 16.471], [-1.028, 1.856, 16.572], [-8.438, 0.146, 18.046], [-8.425, 3.546, 18.049], [-5.373, 3.417, 18.135], [-5.376, 0.282, 18.139], [-2.492, 0.192, 18.253], [-2.496, 3.499, 18.252], [-0.968, 1.84, 19.405], [-6.906, 5.021, 19.383], [-6.961, 1.84, 19.378], [-0.975, 5.024, 19.468], [-3.952, 1.836, 19.535], [-3.964, 5.026, 19.578], [-8.421, 0.232, 20.808], [-8.43, 3.428, 20.808], [-5.467, 0.276, 20.917], [-5.466, 3.387, 20.91], [-2.468, 0.254, 20.976], [-2.464, 3.408, 20.977], [-0.959, 5.044, 22.318], [-6.918, 5.034, 22.274], [-3.941, 5.032, 22.453], [-0.96, 1.818, 22.327], [-6.915, 1.838, 22.266], [-3.946, 1.842, 22.446], [-2.441, 3.465, 23.849], [-8.383, 3.463, 23.65], [-5.407, 3.45, 23.777], [-2.427, 0.28, 23.847], [-8.392, 0.276, 23.654], [-5.402, 0.292, 23.753], [-3.929, 1.897, 25.303], [-0.954, 1.92, 25.16], [-6.873, 1.901, 25.116], [-3.916, 5.127, 25.256], [-0.955, 5.086, 25.163], [-6.881, 5.114, 25.072]]}}], "notes_on_the_results": {"notes": ["in cells 1, 2 and 3 the two interfaces together are rich in the semiconductor's anions, as the search could choose among a face's endings and add atoms; a real contact with fewer to draw on could have another barrier", "at electron barriers under 0.16 eV the Fermi level is inside r²SCAN's own conduction band, whose electrons may hold the barrier up", "the search could add or remove atoms at the chemical potentials given, as if from a reservoir, and the interface energy includes what that gained; had the two crystals been their only source, with pure elements left over or the alloy's proportions shifted, the same cells would give 1.10 J/m², or less if those elements reacted in turn"]}, "run_times": ["structure search with the learned potential PET-MAD, 3 runs (108 to 110 atoms): 550 to 603 s each on 16 vCPUs (AMD EPYC).", "r²SCAN relaxation in our DFT code, 3 runs (108 to 110 atoms): 119 to 222 s each on 16 vCPUs (AMD EPYC, Intel Xeon).", "r²SCAN single point in our DFT code (109 atoms): 903 s on 16 vCPUs (AMD EPYC).", "r²SCAN single point in our DFT code, 2 runs (108 to 110 atoms): 190 to 205 s each on 16 vCPUs (AMD EPYC)."]}